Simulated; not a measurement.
{"formula": "AgAuTe4", "space_group": "P2/c", "property": "the optical frequencies, with the atoms that move in each", "method": {"name": "lattice dynamics at Γ, starting from the crystal as relaxed in BEEF-vdW", "program": "VASP 6.6.1", "run_in": "BEEF-vdW", "as_run": ["VASP calculated the vibrations at Γ from displacements in BEEF-vdW, for the relaxed crystal."], "in_general": "The harmonic frequencies at the zone centre of the primitive cell are calculated in the ground state's own method and magnetic order, for a metal or an insulator. They leave out the longitudinal shift, anharmonicity and the rest of the zone, so they can't show that a crystal is stable. Against 15 or more crystals' measurements, r²SCAN's and HSE06's highest frequency was typically 2 or 3% off, more if soft. Our DFT code gives the force constants, or VASP the forces on displaced atoms, from which our own scripts take them. The scripts impose the crystal's symmetry and the acoustic sum rule, and find the modes."}, "notes": ["VASP calculated the vibrations at Γ from displacements in BEEF-vdW, for the relaxed crystal."], "structure": {"cell": {"a": 9.19, "b": 4.69, "c": 10.357, "beta": 123.72}, "sites": [["Ag", "2e", 0, 0.0231, 0.25], ["Au", "2b", 0.5, 0.5, 0], ["Te", "4g", 0.2067, 0.4634, 0.2054], ["Te", "4g", 0.3056, 0.1098, 0.0439]], "relaxed_in": "BEEF-vdW", "starting_structure": "a measured one from the Crystallography Open Database"}, "values": {"lowest_optical_vibration_at_Γ_in_cm⁻¹": 40, "highest_vibration_at_Γ_without_the_longitudinal_shift_in_cm⁻¹": 155}, "notes_on_the_results": {"notes": ["Optical vibrations at Γ in cm⁻¹, each with the element that has the largest share of its kinetic energy: 40 (87% Te), 40 (79% Ag), 42 (48% Te), 45 (50% Te), 46 (83% Ag), 48 (61% Ag), 50 (45% Ag), 53 (98% Te), 53 (72% Te), 56 (62% Te), 60 (60% Au), 66 (40% Te), 68 (53% Te), 76 (84% Te), 78 (83% Te), 87 (80% Te), 88 (64% Te), 91 (100% Te), 101 (96% Te), 108 (98% Te), 108 (99% Te), 115 (100% Te), 117 (96% Te), 129 (49% Ag), 134 (51% Te), 141 (62% Te), 142 (97% Te), 144 (86% Te), 148 (62% Te), 148 (100% Te), 149 (91% Te), 154 (52% Te), 155 (52% Au).", "Each element's frequency in cm⁻¹, if one of its atoms moved in every primitive cell, all in step, with the other atoms held, as a root mean square over sites and directions: Ag 75, Au 98 and Te 102. The root mean square of all the frequencies at Γ, with the three acoustic ones as zero, is 97 cm⁻¹."]}, "run_times": {"this_calculation": ["VASP, BEEF-vdW forces in one displaced cell for Γ phonons, 18 runs (12 atoms, 270 k-points): 7.8 to 28 min each on 16 vCPUs, summing to 3.6 h."]}}